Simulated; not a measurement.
{"formula": "PdAg2Au2", "space_group": "P-1", "property": "electric field gradients and quadrupole couplings", "method": {"name": "r²SCAN", "program": "our DFT code", "known_error": "These runs use's own PAW data, which differ from the ground state's."}, "notes": ["The gradients are for atoms at rest. Vzz is the tensor's principal value of largest size. A coupling is the size of eQVzz/h, for the isotope's tabulated quadrupole moment Q (Stone, IAEA, INDC(NDS)-0833, 2021). A site's number counts its element's sites in the structure's order.", "Spin–orbit coupling is left out, which can move the gradients at and beside Au. In our tests it moved some heavy elements' by next to nothing, and Bi's in Bi₂Se₃ by over half."], "caution": "Some of these results are doubtful; see the notes after them.", "structure": {"cell": {"a": 4.974, "b": 5.535, "c": 6.874, "alpha": 105.91, "beta": 111.17, "gamma": 89.72}, "sites": [["Pd", "2i", 0.1826, 0.4452, 0.1962], ["Ag", "2i", 0.2153, 0.3492, 0.6], ["Ag", "2i", 0.4132, 0.7476, 0.9994], ["Au", "2i", 0.0161, 0.9439, 0.1979], ["Au", "2i", 0.3851, 0.8393, 0.5962]], "relaxed_in": "r²SCAN", "starting_structure": "a calculated one from the Alexandria database"}, "values": {"sites": {"Pd": {"Vzz_1e21_V_per_m2": 1.47, "asymmetry": 0.54, "isotope": "105Pd", "quadrupole_coupling_size_MHz": 23.4, "highest_NQR_line_MHz": 6.69}, "Ag1": {"Vzz_1e21_V_per_m2": -2.43, "asymmetry": 0.71}, "Ag2": {"Vzz_1e21_V_per_m2": -2.46, "asymmetry": 0.47}, "Au1": {"Vzz_1e21_V_per_m2": -3.69, "asymmetry": 0.77, "Vzz_axis": "at 41° to its shortest bond (to Pd)", "isotope": "197Au", "quadrupole_coupling_size_MHz": 48.9, "highest_NQR_line_MHz": 26.7}, "Au2": {"Vzz_1e21_V_per_m2": -2.8, "asymmetry": 0.43, "Vzz_axis": "at 67° to its shortest bond (to Ag)", "isotope": "197Au", "quadrupole_coupling_size_MHz": 37.1, "highest_NQR_line_MHz": 19.1}}}, "ground_state": {"method": "r²SCAN", "program": "our DFT code", "energy_above_hull_meV_per_atom": 17, "magnetic_order": "none"}, "notes_on_the_results": {"notes": ["By Löwdin's projections in our DFT code, Au1's d orbitals hold 9.78 electrons, and dxy + dx²−y² − (dxz + dyz)/2 − dz² is 0.00, with z along the axis of Vzz; Au2's d orbitals hold 9.79 electrons, and dxy + dx²−y² − (dxz + dyz)/2 − dz² is 0.00, with z along the axis of Vzz. These counts move charge from anions to cations, so they compare only between sites with like neighbours, and to about 0.03 electron. A positive imbalance makes Vzz more positive, but uneven p orbitals, which aren't counted, often outweigh it.", "The gradient at Pd is what is left of large parts that cancel. In our repeats of gradients over 0.3 × 10²¹ V/m² that passed our other checks, our DFT code's and VASP's sizes differed by over a quarter at 3 of 36 sites of Pd.", "The gradient at Au1 and Au2 is less sure than the known error says. Those of linear gold(I) were 11 to 38% too small, and those of square-planar gold(III) up to 1.9 mm/s off, most of all where the measured one is near zero.", "At Pd, Ag1 and Ag2, a coarser mesh of k-points may change the gradient by up to a quarter, or by 0.04 × 10²¹ V/m² where it is small."]}, "run_times": {"this_property": ["Our DFT code, r²SCAN single point with electric field gradients (10 atoms, 2,520 k-points): 3.2 min on 16 vCPUs (Intel Xeon).", "Our DFT code, r²SCAN single point with electric field gradients on a coarser k-mesh as a check (10 atoms, 1,188 k-points): 63 s on 16 vCPUs (Intel Xeon).", "Our DFT code, r²SCAN single point (10 atoms, 560 k-points): 37 s on 16 vCPUs (AMD EPYC).", "Together these used 78 vCPU-minutes."]}}